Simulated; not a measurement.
{"material": "RhO₂ on Ga₂AsSb(001)", "family": "metallic compounds on III–V and II–VI semiconductors", "design": {"semiconductor": "Ga2AsSb", "face": "(001)", "contact": "RhO2"}, "name": "RhO₂ on Ga₂AsSb(001)", "semiconductor": "Ga2AsSb", "semiconductor_face": "(001)", "contact": "RhO2", "contact_structure": "relaxed from COD 1538934", "contact_space_group": "P4_2/mnm", "spin": "none, so any magnetic order is left out", "terminating_element": null, "segregated_element": null, "method": "Periodic cells of alternating semiconductor and contact, each with two interfaces and its own orientation of the contact, which takes the strain. The learned potential PET-MAD chose each cell's endings and arrangement. Our DFT code then relaxed all but the semiconductor's middle in r²SCAN (PAW, 480 eV). A barrier joins r²SCAN's Fermi level to the bulk's HSE06 band edges through the electrostatic potential in that middle, with spin–orbit coupling in the valence edge. It and the interface energy are means of the cell's two interfaces. The interface energy is against the bulk semiconductor and the strained contact, whose strain energy is the learned potential's, at the chemical potentials given, which are in the middle of any range that is left free, and against the pure element for any added atoms. That with no reservoir has each cell at the potentials that favour it least, of those that the two crystals allow with the difference between the two mixed elements held as given. A relaxation has settled once its forces are under 0.12 eV/Å and the next step promises under 0.03 eV, or once they are under 0.35 eV/Å and two steps have gained under 0.03 eV.", "check_against_measurements": {"summary": "This method failed its comparison with measurements on such contacts. Against 47 published barriers of cleanly laid contacts on III–V crystals, nearly all pure metals and two on an antimony-covered face, it was 0.30 eV off (root mean square), and 0.19 eV too low on average. The difference between two contacts on one crystal was 0.22 eV off, which is worse than the 0.17 eV of predicting none, though the difference between two semiconductors under one metal did beat that. These compounds, the ordered alloys and interface energies are unchecked. So these values are this method's, and aren't known to be a real contact's.", "properties": {}}, "notes": ["arsenic's chemical potential is against its layers as r²SCAN relaxed them, which lie much further apart than in grey arsenic", "every interface is clean and at 0 K; the search lets the outer 3 to 4 Å of each crystal mix, which for a reactive metal can take up most or all of the contact, as that may be only 11 Å thick", "the search is short and can miss the lowest arrangement, and the barriers have no image lowering or band bending", "the k-mesh is shifted to leave out the zone's centre, so states at a band's very edge aren't sampled; a negative barrier means that the Fermi level lies in the band, and its size is rough", "VASP supplied the band edges' small steps from the k-mesh to the true extrema, and the spin–orbit shift", "the two mixed elements' chemical potentials differ as the energies of formation of GaAs and GaSb do, or as nearly as the contact allows", "Ga₂AsSb is an ordered crystal, which stands for the alloy with equal parts", "a parent compound's calculated gap is 0.2 to 0.4 eV too narrow, so this crystal's is probably narrower than the real alloy's"], "caution": "Some of these results are doubtful; see the notes after them.", "electron_barrier_eV": 0.62, "hole_barrier_eV": -0.2, "hse06_band_gap_eV": 0.41, "interface_energy_J_per_m2": -2.77, "interface_energy_with_no_reservoir_J_per_m2": -1.66, "values_are": "means over the cells", "cells_without_a_result": 0, "barrier_standard_error_eV": 0.14, "barrier_standard_error_is": "from the 0.14 eV by which such a contact's cells usually scatter", "chemical_potentials_against_the_elements_eV": {"Ga": -0.2, "As": -0.63, "Sb": -0.2, "Rh": -1.43, "O": -0.71}, "cells": [{"contact_face": "(100)", "contact_strains_percent": [4.1, 0.8], "area_angstrom2": 87.2, "formula": "As20Ga47O85Rh35Sb20", "electron_barrier_eV": 0.62, "hole_barrier_eV": -0.2, "interface_energy_J_per_m2": -2.77, "k_mesh": [4, 4, 1], "largest_force_eV_per_angstrom": 0.103, "relaxation_settled": true, "thickest_mixed_layer_angstrom": 4.4, "contact_atoms": 120, "contact_atoms_over_3.6_angstrom_from_the_semiconductors": 54, "structure_from_the_learned_potential": {"lattice_angstrom": [[4.176, 8.351, 0.0], [-8.351, 4.176, 0.0], [-2.399, 4.088, 40.787]], "species": ["Rh", "Rh", "Rh", "Rh", "Rh", "Rh", "O", "O", "O", "O", "O", "O", "O", "O", "O", "O", "O", "O", "Rh", "Rh", "Rh", "Rh", "Rh", "Rh", "Ga", "Ga", "Ga", "O", "O", "O", "O", "O", "O", "O", "O", "O", "O", "O", "Ga", "O", "Ga", "Sb", "Ga", "Sb", "Sb", "Sb", "Sb", "O", "Ga", "Ga", "Ga", "Ga", "Ga", "As", "As", "As", "As", "As", "Ga", "Ga", "Ga", "Ga", "Ga", "Sb", "Sb", "Sb", "Sb", "Sb", "Ga", "Ga", "Ga", "Ga", "Ga", "As", "As", "As", "As", "As", "Ga", "Ga", "Ga", "Ga", "Ga", "Sb", "Sb", "Sb", "Sb", "Sb", "Ga", "Ga", "Ga", "Ga", "Ga", "As", "As", "As", "As", "As", "Ga", "Ga", "Ga", "Ga", "Ga", "Sb", "Sb", "Sb", "Sb", "Sb", "Ga", "Ga", "Ga", "Ga", "Ga", "As", "As", "As", "As", "As", "O", "O", "O", "O", "O", "O", "O", "O", "Ga", "O", "Ga", "O", "Ga", "Ga", "O", "O", "Ga", "Rh", "Rh", "Rh", "Rh", "Rh", "Ga", "O", "O", "O", "O", "O", "O", "O", "O", "O", "O", "O", "O", "Rh", "Rh", "Rh", "Rh", "Rh", "Rh", "O", "O", "O", "O", "O", "O", "O", "O", "O", "O", "O", "O", "Rh", "Rh", "Rh", "Rh", "Rh", "Rh", "O", "O", "O", "O", "O", "O", "O", "O", "O", "O", "O", "O", "Rh", "Rh", "Rh", "Rh", "Rh", "Rh", "O", "O", "O", "O", "O", "O", "O", "O", "O", "O", "O", "O"], "cartesian_positions_angstrom": [[-3.533, 3.721, -16.847], [-6.319, 5.116, -16.823], [-4.245, 9.277, -16.839], [-1.451, 7.88, -16.837], [-0.742, 2.33, -16.809], [1.322, 6.497, -16.828], [2.369, 5.12, -15.903], [-0.412, 6.5, -15.88], [-3.164, 7.927, -15.86], [-2.476, 2.394, -15.751], [0.323, 0.971, -15.718], [-5.227, 3.797, -15.671], [-0.785, 9.216, -15.614], [1.997, 7.845, -15.577], [-3.613, 10.606, -15.578], [-2.898, 5.017, -15.349], [-5.671, 6.413, -15.329], [-0.092, 3.593, -15.286], [-1.864, 10.624, -14.779], [0.973, 9.253, -14.699], [3.732, 7.851, -14.632], [1.782, 3.896, -14.546], [-1.028, 5.263, -14.533], [-3.792, 6.665, -14.539], [-3.432, 3.945, -13.847], [-6.233, 5.291, -13.825], [-0.612, 2.556, -13.694], [-1.46, 0.955, -13.654], [-4.308, 2.33, -13.628], [-7.019, 3.654, -13.637], [-4.713, 8.216, -13.628], [0.721, 5.297, -13.582], [-2.056, 6.671, -13.532], [-4.501, 5.277, -13.147], [1.142, 2.526, -13.123], [-1.737, 3.909, -13.109], [0.317, 8.173, -13.097], [3.107, 6.707, -13.018], [1.285, 6.717, -12.588], [-2.25, 8.985, -12.104], [-0.458, 9.558, -12.106], [-4.326, 9.344, -12.055], [-2.173, 6.942, -11.698], [-4.484, 6.594, -10.355], [-0.594, 1.809, -10.35], [0.041, 6.273, -10.279], [-3.47, 2.103, -9.946], [-4.209, 10.421, -9.271], [-0.061, 3.965, -8.778], [-4.27, 12.166, -8.688], [-4.101, 4.482, -8.722], [-4.175, 8.678, -8.655], [0.092, 8.292, -8.538], [-6.252, 4.173, -7.392], [2.032, 4.156, -7.331], [2.115, 8.256, -7.148], [-2.071, 4.236, -7.281], [-2.06, 8.418, -7.282], [-2.06, 10.494, -5.942], [-6.27, 6.243, -5.978], [2.063, 6.168, -5.882], [-2.088, 2.095, -5.917], [-2.08, 6.323, -5.923], [-4.176, 2.088, -4.326], [-4.176, 6.264, -4.326], [-4.176, 10.439, -4.326], [0.0, 2.088, -4.326], [0.0, 6.264, -4.326], [-4.176, 4.176, -2.748], [-4.176, 8.351, -2.748], [0.0, 0.0, -2.748], [0.0, 4.176, -2.748], [0.0, 8.351, -2.748], [-6.264, 4.176, -1.374], [2.088, 4.176, -1.374], [2.088, 8.351, -1.374], [-2.088, 4.176, -1.374], [-2.088, 8.351, -1.374], [-2.088, 10.439, 0.0], [-6.264, 6.264, 0.0], [2.088, 6.264, 0.0], [-2.088, 2.088, 0.0], [-2.088, 6.264, 0.0], [-4.176, 2.088, 1.579], [-4.176, 6.264, 1.579], [-4.176, 10.439, 1.579], [0.0, 2.088, 1.579], [0.0, 6.264, 1.579], [-4.176, 4.176, 3.158], [-4.176, 8.351, 3.158], [0.0, 0.0, 3.158], [0.0, 4.176, 3.158], [0.0, 8.351, 3.158], [-6.264, 4.176, 4.531], [2.088, 4.176, 4.531], [2.088, 8.351, 4.531], [-2.088, 4.176, 4.531], [-2.088, 8.351, 4.531], [-2.231, 10.423, 5.929], [-6.174, 6.252, 5.876], [2.09, 6.266, 5.992], [-2.18, 2.099, 5.88], [-1.949, 6.282, 5.925], [-0.001, 2.082, 7.261], [-4.033, 6.15, 7.448], [-4.325, 2.207, 7.454], [0.058, 6.168, 7.723], [-4.232, 10.552, 7.732], [-4.851, 8.196, 8.773], [0.684, 8.518, 8.779], [-0.082, 3.826, 9.208], [0.1, 0.365, 9.238], [-4.19, 4.186, 9.268], [-6.333, 7.512, 10.545], [2.162, 9.233, 10.543], [-2.142, 3.396, 10.532], [-6.208, 4.983, 10.579], [-0.705, 7.818, 13.178], [-4.445, 10.818, 13.738], [-3.718, 5.267, 13.748], [-0.934, 3.898, 13.772], [-6.554, 6.604, 13.772], [0.943, 8.012, 13.814], [-1.566, 9.28, 13.833], [-4.148, 7.914, 14.296], [1.424, 5.129, 14.307], [-5.459, 5.247, 14.313], [-6.225, 3.632, 14.342], [2.18, 6.745, 14.334], [-0.8, 0.917, 14.362], [-2.67, 3.895, 14.344], [0.068, 2.476, 14.354], [-3.408, 2.277, 14.385], [-1.288, 6.662, 14.391], [-3.34, 9.502, 14.367], [-5.905, 7.873, 15.274], [-3.107, 6.521, 15.287], [-3.842, 12.047, 15.3], [-0.31, 5.13, 15.3], [-0.978, 10.565, 15.363], [1.693, 9.302, 15.44], [-4.98, 6.198, 15.986], [0.56, 3.442, 16.007], [2.586, 7.62, 16.01], [-2.201, 4.846, 16.014], [-2.902, 10.37, 16.04], [-0.015, 9.124, 16.285], [-4.539, 3.628, 16.547], [-7.338, 5.033, 16.565], [-5.251, 9.187, 16.567], [-1.75, 2.246, 16.584], [-2.489, 7.783, 16.629], [0.302, 6.36, 16.662], [-0.726, 7.805, 17.557], [-5.598, 5.001, 17.556], [-2.805, 3.632, 17.566], [2.044, 6.38, 17.571], [-0.022, 2.238, 17.574], [-3.525, 9.17, 17.577], [1.034, 7.834, 18.494], [-1.039, 3.69, 18.465], [-1.749, 9.234, 18.482], [-3.832, 5.076, 18.459], [-4.528, 10.642, 18.452], [-6.599, 6.462, 18.463], [-3.489, 2.266, 18.754], [-1.412, 6.432, 18.758], [-6.281, 3.641, 18.74], [-4.198, 7.818, 18.77], [-0.71, 0.869, 18.75], [1.382, 5.029, 18.769], [1.723, 9.214, 19.697], [-0.368, 5.034, 19.703], [-1.059, 10.602, 19.695], [-3.151, 6.419, 19.703], [-3.845, 11.992, 19.691], [-5.933, 7.807, 19.707], [-0.025, 9.196, 20.646], [-2.109, 5.028, 20.662], [-2.81, 10.583, 20.638], [-4.891, 6.417, 20.667], [2.758, 7.802, 20.639], [0.672, 3.633, 20.659], [-1.759, 2.252, 20.873], [0.324, 6.415, 20.876], [-4.54, 3.644, 20.87], [-2.458, 7.801, 20.88], [-7.325, 5.028, 20.868], [-5.244, 9.194, 20.874], [-2.802, 3.642, 21.843], [-0.714, 7.808, 21.827], [-5.583, 5.03, 21.839], [-3.5, 9.2, 21.824], [-0.019, 2.246, 21.835], [2.067, 6.417, 21.821], [1.026, 7.805, 22.776], [-1.069, 3.62, 22.829], [-1.763, 9.198, 22.782], [-3.851, 5.021, 22.826], [-4.55, 10.588, 22.774], [-6.638, 6.405, 22.817], [-3.509, 2.245, 23.0], [-1.39, 6.442, 23.049], [-6.283, 3.632, 23.001], [-4.176, 7.838, 23.042], [-0.716, 0.852, 23.005], [1.38, 5.056, 23.031]]}, "structure_relaxed_in_r2scan": {"lattice_angstrom": [[4.176, 8.351, 0.0], [-8.351, 4.176, 0.0], [-2.435, 4.062, 40.776]], "species": ["Rh", "Rh", "Rh", "Rh", "Rh", "Rh", "O", "O", "O", "O", "O", "O", "O", "O", "O", "O", "O", "O", "Rh", "Rh", "Rh", "Rh", "Rh", "Rh", "Ga", "Ga", "Ga", "O", "O", "O", "O", "O", "O", "O", "O", "O", "O", "O", "Ga", "O", "Ga", "Sb", "Ga", "Sb", "Sb", "Sb", "Sb", "O", "Ga", "Ga", "Ga", "Ga", "Ga", "As", "As", "As", "As", "As", "Ga", "Ga", "Ga", "Ga", "Ga", "Sb", "Sb", "Sb", "Sb", "Sb", "Ga", "Ga", "Ga", "Ga", "Ga", "As", "As", "As", "As", "As", "Ga", "Ga", "Ga", "Ga", "Ga", "Sb", "Sb", "Sb", "Sb", "Sb", "Ga", "Ga", "Ga", "Ga", "Ga", "As", "As", "As", "As", "As", "Ga", "Ga", "Ga", "Ga", "Ga", "Sb", "Sb", "Sb", "Sb", "Sb", "Ga", "Ga", "Ga", "Ga", "Ga", "As", "As", "As", "As", "As", "O", "O", "O", "O", "O", "O", "O", "O", "Ga", "O", "Ga", "O", "Ga", "Ga", "O", "O", "Ga", "Rh", "Rh", "Rh", "Rh", "Rh", "Ga", "O", "O", "O", "O", "O", "O", "O", "O", "O", "O", "O", "O", "Rh", "Rh", "Rh", "Rh", "Rh", "Rh", "O", "O", "O", "O", "O", "O", "O", "O", "O", "O", "O", "O", "Rh", "Rh", "Rh", "Rh", "Rh", "Rh", "O", "O", "O", "O", "O", "O", "O", "O", "O", "O", "O", "O", "Rh", "Rh", "Rh", "Rh", "Rh", "Rh", "O", "O", "O", "O", "O", "O", "O", "O", "O", "O", "O", "O"], "cartesian_positions_angstrom": [[-3.503, 3.725, -16.808], [-6.29, 5.124, -16.794], [-4.217, 9.284, -16.82], [-1.425, 7.885, -16.816], [-0.715, 2.333, -16.774], [1.353, 6.506, -16.809], [2.364, 5.06, -15.951], [-0.414, 6.437, -15.929], [-3.186, 7.83, -15.944], [-2.482, 2.31, -15.823], [0.314, 0.9, -15.787], [-5.22, 3.77, -15.71], [-0.805, 9.158, -15.506], [1.988, 7.78, -15.482], [-3.608, 10.527, -15.465], [-2.888, 4.959, -15.265], [-5.668, 6.379, -15.268], [-0.097, 3.542, -15.202], [-1.836, 10.633, -14.744], [0.992, 9.241, -14.665], [3.754, 7.842, -14.605], [1.801, 3.896, -14.534], [-1.001, 5.26, -14.513], [-3.766, 6.656, -14.53], [-3.394, 3.964, -13.707], [-6.198, 5.318, -13.723], [-0.58, 2.569, -13.529], [-1.425, 0.974, -13.66], [-4.26, 2.344, -13.602], [-6.988, 3.689, -13.629], [-4.673, 8.248, -13.676], [0.78, 5.364, -13.634], [-2.006, 6.73, -13.566], [-4.462, 5.315, -13.082], [1.198, 2.574, -13.06], [-1.689, 3.958, -13.026], [0.368, 8.191, -13.03], [3.16, 6.716, -12.963], [1.328, 6.713, -12.528], [-2.27, 8.987, -12.069], [-0.47, 9.564, -12.086], [-4.344, 9.303, -12.04], [-2.149, 6.944, -11.718], [-4.381, 6.59, -10.262], [-0.603, 1.806, -10.34], [0.034, 6.254, -10.269], [-3.48, 2.1, -9.943], [-4.193, 10.434, -9.285], [-0.07, 3.959, -8.768], [-4.278, 12.175, -8.688], [-4.105, 4.428, -8.685], [-4.183, 8.719, -8.614], [0.092, 8.284, -8.539], [-6.262, 4.173, -7.39], [2.032, 4.164, -7.324], [2.118, 8.25, -7.144], [-2.06, 4.241, -7.256], [-2.053, 8.417, -7.274], [-2.063, 10.501, -5.928], [-6.268, 6.244, -5.964], [2.059, 6.167, -5.87], [-2.088, 2.09, -5.916], [-2.085, 6.33, -5.909], [-4.176, 2.088, -4.326], [-4.176, 6.264, -4.326], [-4.176, 10.439, -4.326], [0.0, 2.088, -4.326], [0.0, 6.264, -4.326], [-4.176, 4.176, -2.748], [-4.176, 8.351, -2.748], [0.0, 0.0, -2.748], [0.0, 4.176, -2.748], [0.0, 8.351, -2.748], [-6.264, 4.176, -1.374], [2.088, 4.176, -1.374], [2.088, 8.351, -1.374], [-2.088, 4.176, -1.374], [-2.088, 8.351, -1.374], [-2.088, 10.439, 0.0], [-6.264, 6.264, 0.0], [2.088, 6.264, 0.0], [-2.088, 2.088, 0.0], [-2.088, 6.264, 0.0], [-4.176, 2.088, 1.579], [-4.176, 6.264, 1.579], [-4.176, 10.439, 1.579], [0.0, 2.088, 1.579], [0.0, 6.264, 1.579], [-4.176, 4.176, 3.158], [-4.176, 8.351, 3.158], [0.0, 0.0, 3.158], [0.0, 4.176, 3.158], [0.0, 8.351, 3.158], [-6.264, 4.176, 4.531], [2.088, 4.176, 4.531], [2.088, 8.351, 4.531], [-2.088, 4.176, 4.531], [-2.088, 8.351, 4.531], [-2.209, 10.418, 5.924], [-6.184, 6.249, 5.875], [2.091, 6.266, 5.982], [-2.17, 2.104, 5.878], [-1.967, 6.286, 5.923], [0.0, 2.091, 7.272], [-4.052, 6.162, 7.444], [-4.302, 2.202, 7.45], [0.045, 6.182, 7.701], [-4.216, 10.541, 7.704], [-4.891, 8.215, 8.768], [0.711, 8.507, 8.788], [-0.067, 3.885, 9.178], [0.083, 0.313, 9.191], [-4.198, 4.191, 9.23], [-6.344, 7.476, 10.532], [2.179, 9.267, 10.536], [-2.134, 3.414, 10.508], [-6.227, 4.961, 10.56], [-0.735, 7.776, 13.11], [-4.432, 10.835, 13.659], [-3.695, 5.282, 13.648], [-0.911, 3.921, 13.672], [-6.539, 6.627, 13.69], [0.932, 7.996, 13.673], [-1.544, 9.29, 13.72], [-4.141, 7.922, 14.273], [1.44, 5.136, 14.299], [-5.45, 5.245, 14.139], [-6.214, 3.64, 14.308], [2.174, 6.753, 14.197], [-0.788, 0.924, 14.323], [-2.656, 3.89, 14.192], [0.071, 2.481, 14.213], [-3.385, 2.277, 14.356], [-1.26, 6.705, 14.423], [-3.319, 9.5, 14.224], [-5.906, 7.851, 15.231], [-3.113, 6.499, 15.238], [-3.844, 12.034, 15.245], [-0.313, 5.109, 15.257], [-0.97, 10.545, 15.304], [1.702, 9.279, 15.39], [-5.004, 6.132, 15.879], [0.54, 3.383, 15.914], [2.571, 7.578, 15.908], [-2.223, 4.791, 15.912], [-2.916, 10.323, 15.934], [-0.033, 9.041, 16.148], [-4.589, 3.507, 16.616], [-7.391, 4.911, 16.628], [-5.3, 9.07, 16.63], [-1.785, 2.162, 16.614], [-2.523, 7.693, 16.652], [0.271, 6.286, 16.675], [-0.725, 7.791, 17.496], [-5.6, 4.985, 17.488], [-2.806, 3.615, 17.504], [2.044, 6.363, 17.511], [-0.025, 2.219, 17.515], [-3.524, 9.157, 17.508], [1.071, 7.882, 18.338], [-1.012, 3.728, 18.329], [-1.724, 9.281, 18.334], [-3.81, 5.117, 18.318], [-4.501, 10.68, 18.313], [-6.567, 6.5, 18.32], [-3.458, 2.312, 18.806], [-1.382, 6.474, 18.793], [-6.249, 3.694, 18.797], [-4.163, 7.869, 18.814], [-0.68, 0.918, 18.808], [1.411, 5.081, 18.816], [1.712, 9.179, 19.664], [-0.379, 5.004, 19.659], [-1.069, 10.571, 19.657], [-3.162, 6.389, 19.657], [-3.857, 11.962, 19.654], [-5.941, 7.775, 19.662], [-0.071, 9.093, 20.527], [-2.152, 4.93, 20.532], [-2.856, 10.483, 20.517], [-4.933, 6.32, 20.542], [2.714, 7.7, 20.524], [0.631, 3.535, 20.535], [-1.802, 2.154, 20.945], [0.278, 6.316, 20.948], [-4.583, 3.546, 20.944], [-2.498, 7.705, 20.944], [-7.367, 4.936, 20.941], [-5.288, 9.092, 20.95], [-2.81, 3.614, 21.829], [-0.726, 7.778, 21.821], [-5.594, 5.002, 21.83], [-3.509, 9.17, 21.816], [-0.029, 2.219, 21.825], [2.057, 6.385, 21.816], [1.05, 7.848, 22.683], [-1.038, 3.668, 22.735], [-1.734, 9.248, 22.691], [-3.82, 5.073, 22.726], [-4.52, 10.63, 22.686], [-6.612, 6.454, 22.727], [-3.478, 2.289, 23.093], [-1.369, 6.491, 23.135], [-6.262, 3.676, 23.093], [-4.145, 7.885, 23.132], [-0.691, 0.896, 23.096], [1.414, 5.104, 23.13]]}}], "notes_on_the_results": {"notes": ["at hole barriers under −0.03 eV the Fermi level is inside r²SCAN's own valence band, whose holes may hold the barrier up", "in its cell the two crystals have mixed, so the interface isn't abrupt: the barrier there is that of the mixed layer found, and not of the contact's own crystal and face, and the interface energy includes the heat of that reaction, as far as this thin cell and short search let it go", "the search could add or remove atoms at the chemical potentials given, as if from a reservoir, and the interface energy includes what that gained; had the two crystals been their only source, with pure elements left over or the alloy's proportions shifted, the same cells would give −1.66 J/m², or less if those elements reacted in turn", "along (001) this ordered alloy is a stack of pure planes, and the search tried only three of each face's four endings, so which parent compound's layer meets the contact, and a surplus of up to a plane, may come from that limit or from only a slight preference"]}, "run_times": ["structure search with the learned potential PET-MAD, 5 runs (135 to 207 atoms): 623 to 1,359 s each on 16 vCPUs (AMD EPYC).", "r²SCAN relaxation in our DFT code (207 atoms): 720 s on 16 vCPUs (AMD EPYC).", "r²SCAN single point in our DFT code (207 atoms): 1,436 s on 60 vCPUs (AMD EPYC)."]}